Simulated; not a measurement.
{"formula": "V12AuGe3", "space_group": "Pmmm", "property": "Mössbauer parameters", "of": {"nucleus": "197Au"}, "method": {"name": "r²SCAN", "program": "dft", "known_error": "Those of linear gold(I) were 11 to 38% too small, and those of square-planar gold(III) up to 1.9 mm/s off, most of all where the measured one is near zero. These runs use the DFT code's usual PAW data, as the ground state did."}, "notes": ["The hyperfine field rests on the calculated magnetic order, leaves out its orbital and dipolar parts, which can be as large, and isn't given as a value. It has hardly been tested at this nucleus, and may be several times off.", "Spin–orbit coupling is left out, which can move the gradients at and beside Au. In our tests it moved some heavy elements' by next to nothing, and Bi's in Bi₂Se₃ by over half.", "The gradients are those of the magnetic state, whose order, uneven filling of the orbitals or slight distortion can give a site a gradient or an asymmetry that the structure's symmetry forbids.", "The line was fitted to shifts from −1.47 to +2.45 mm/s, so one outside that range may be further off.", "The remaining notes are on the crystal's structure and ground state.", "r²SCAN can give a metal moments that are too large, or that the real one lacks, and can choose the wrong order."], "caution": "The crystal's structure or ground state is in some doubt; see the notes after the results.", "values": {"sites": {"Au": {"isomer_shift_mm_per_s": null, "quadrupole_splitting_mm_per_s": -0.4, "Vzz_1e21_V_per_m2": -3.66, "asymmetry": 0.43, "Vzz_axis": "along b", "contact_hyperfine_field_T": null}}}, "structure": {"cell": {"a": 4.812, "b": 4.772, "c": 9.539}, "sites": [["V", "2m", 0, 0.248, 0], ["V", "2n", 0, 0.2549, 0.5], ["V", "2s", 0.5, 0, 0.1256], ["V", "2s", 0.5, 0, 0.3706], ["V", "4x", 0.2477, 0.5, 0.2558], ["Au", "1f", 0.5, 0.5, 0], ["Ge", "1h", 0.5, 0.5, 0.5], ["Ge", "2q", 0, 0, 0.2524]], "relaxed_in": "r²SCAN", "starting_structure": "a calculated one from the Alexandria database"}, "ground_state": {"method": "r²SCAN", "program": "dft", "energy_above_hull_meV_per_atom": 7, "magnetic_order": "antiferromagnetic", "kind_of_order_is_decided_in_this_method": false}, "notes_on_the_results": {"notes": ["The parameters are for atoms at rest. Velocities are for the γ ray of 77.3 keV. The splitting has the sign of eQVzz, for the ground level's tabulated quadrupole moment Q of +547 mb (Stone, IAEA, INDC(NDS)-0833, 2021).", "At Au the isomer shift comes out as +6.43 mm/s.", "At Au the calculation gives a contact hyperfine field of zero.", "By Löwdin's projections in the DFT code, Au's d orbitals hold 9.39 electrons, and dxy + dx²−y² − (dxz + dyz)/2 − dz² is +0.01, with z along the axis of Vzz. These counts move charge from anions to cations, so they compare only between sites with like neighbours, and to about 0.03 electron. A positive imbalance makes Vzz more positive, but uneven p orbitals, which aren't counted, often outweigh it.", "The isomer shift is against a source in Pt, from the density at the nucleus by a straight line that is fitted to the measured shifts of 12 sites. It misses those by nearly a fifth of their range, so the shift isn't given as a value.", "The remaining notes are on the crystal's structure and ground state.", "In its magnetic order, a distortion shifts atoms by up to 0.01 Å, which is averaged out in the structure that is given."]}, "run_times": {"this_property": ["r²SCAN single point with electric field gradients (32 atoms, 224 k-points, spin-polarised): 4.2 min on 16 vCPUs (Intel Xeon).", "r²SCAN single point with electric field gradients on a coarser k-mesh as a check (32 atoms, 108 k-points, spin-polarised): 3.8 min on 16 vCPUs (Intel Xeon).", "r²SCAN single point (32 atoms, 224 k-points, spin-polarised): 5.0 min on 16 vCPUs (AMD EPYC).", "Together these used 3.5 vCPU-hours."]}}